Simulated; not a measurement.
{"formula": "Y2Be2FeSi2O10", "space_group": "P2_1/c", "property": "dielectric response", "method": {"name": "r²SCAN+U (U = 2.5 eV on Fe) finite displacements for the vibrations and the Born charges, by forces and Berry phases, and HSE06 perturbation theory for the electronic permittivity, at 0 K, in its magnetic order", "program": "dft", "known_error": "In our tests of this method on magnetic insulators in which HSE06 gave a value, most of them with a U, the electronic permittivity was typically 5% from the measured one (12 crystals, whose mean errors reached 10%), and the static one typically 7% (15, many measured at room temperature, whose mean errors reached 21%)."}, "notes": ["Perturbation theory here doesn't take r²SCAN with spin, so the electronic permittivity is HSE06's, on the same structure.", "The indices and the reflectance, at normal incidence, hold well below the gap and above the vibrations, and the polarisability is by Clausius and Mossotti's relation. A single permittivity is a mean over directions, and the single index and the reflectance follow from the mean electronic permittivity. The principal indices are listed lowest first, and the birefringence is their spread.", "Tensors have x along a and y in the plane of a and b, and a Born tensor is that of the atom at its site's listed position, with a row for each direction of the field. An element's sites are numbered in the structure's order.", "The listed frequencies are harmonic, at Γ and transverse, with each degenerate set given once. Stability away from Γ wasn't calculated.", "The remaining notes are on the crystal's structure and ground state.", "In our tests on oxides, the gap in r²SCAN with a U missed measured ones by 0.5 eV on average, and was about as often too wide as too narrow.", "r²SCAN+U can choose the wrong magnetic order, or give one to a crystal that really has none."], "caution": "The crystal's structure or ground state is in some doubt; see the notes after the results.", "values": {"static_permittivity": 10.3, "electronic_permittivity": 3.3, "ionic_permittivity": 7.03, "refractive_index": 1.82, "principal_refractive_indices": [1.796, 1.816, 1.834], "birefringence": 0.038, "reflectance_below_the_gap": 0.084, "electronic_polarisability_Å3_per_formula_unit": 18.3, "static_permittivity_tensor": [[9.23, 0, -0.37], [0, 11.8, 0], [-0.37, 0, 9.9]], "electronic_permittivity_tensor": [[3.23, 0, 0.01], [0, 3.3, 0], [0.01, 0, 3.36]], "born_charges_e": [{"site": "Y", "mean": 3.79, "tensor": [[3.49, -0.16, 0.15], [0.07, 3.89, -0.15], [0.07, -0.12, 3.99]]}, {"site": "Be", "mean": 1.8, "tensor": [[2.0, 0.07, -0.05], [0, 1.64, -0.04], [0.04, -0.04, 1.77]]}, {"site": "Fe", "mean": 2.17, "tensor": [[2.27, -0.03, -0.06], [0.06, 1.8, 0.31], [0.06, 0.32, 2.45]]}, {"site": "Si", "mean": 3.4, "tensor": [[3.5, -0.01, 0.1], [-0.01, 3.37, -0.01], [0, -0.04, 3.32]]}, {"site": "O1", "mean": -2.09, "tensor": [[-2.17, -0.05, -0.04], [-0.08, -2.0, 0.07], [-0.07, 0.07, -2.11]]}, {"site": "O2", "mean": -2.06, "tensor": [[-2.07, -0.47, 0.2], [-0.52, -1.98, -0.09], [0.28, -0.11, -2.12]]}, {"site": "O3", "mean": -1.95, "tensor": [[-1.94, -0.23, 0.24], [-0.2, -1.8, 0.21], [0.19, 0.17, -2.12]]}, {"site": "O4", "mean": -1.99, "tensor": [[-1.92, -0.19, -0.21], [-0.28, -2.16, -0.22], [-0.19, -0.21, -1.9]]}, {"site": "O5", "mean": -1.98, "tensor": [[-2.02, -0.03, -0.37], [-0.03, -1.86, -0.14], [-0.34, -0.16, -2.06]]}], "infrared_active_frequencies_cm-1": [100, 129, 143, 149, 172, 179, 196, 199, 209, 213, 224, 236, 249, 251, 259, 276, 296, 311, 314, 343, 344, 378, 381, 382, 413, 431, 440, 447, 455, 477, 503, 510, 516, 528, 591, 625, 646, 701, 717, 728, 743, 828, 844, 879, 898, 910, 912, 932, 950, 987, 1024], "permittivity_that_each_adds": [0.12, 0.03, 0.03, 0.08, 0.11, 0.21, 0.77, 0.67, 0.27, 0.2, 0.08, 0.59, 0.0, 0.36, 0.05, 0.84, 0.13, 0.06, 0.0, 0.04, 0.17, 0.0, 0.02, 0.02, 0.1, 0.13, 0.14, 0.18, 0.17, 0.13, 0.01, 0.07, 0.21, 0.0, 0.0, 0.0, 0.01, 0.13, 0.01, 0.02, 0.13, 0.0, 0.2, 0.16, 0.01, 0.01, 0.15, 0.01, 0.02, 0.17, 0.0], "other_optical_frequencies_cm-1": [132, 137, 139, 177, 188, 205, 207, 218, 225, 238, 271, 272, 273, 298, 300, 309, 312, 339, 349, 365, 371, 400, 413, 426, 431, 453, 483, 500, 521, 531, 566, 572, 628, 634, 729, 732, 760, 763, 826, 833, 885, 903, 906, 919, 933, 991, 997, 997], "highest_polar_longitudinal_frequency_cm-1": 1106}, "structure": {"cell": {"a": 4.747, "b": 7.499, "c": 9.944, "beta": 90.61}, "sites": [["Y", "4e", 0.0011, 0.1071, 0.6714], ["Be", "4e", 0.4648, 0.5867, 0.3346], ["Fe", "2a", 0, 0, 0], ["Si", "4e", 0.4814, 0.2201, 0.4222], ["O", "4e", 0.2013, 0.0874, 0.1674], ["O", "4e", 0.2389, 0.0851, 0.4706], ["O", "4e", 0.3079, 0.6521, 0.1954], ["O", "4e", 0.3143, 0.1073, 0.8579], ["O", "4e", 0.324, 0.7133, 0.4506]], "relaxed_in": "r²SCAN+U (U = 2.5 eV on Fe)", "starting_structure": "a calculated one from the Materials Project"}, "ground_state": {"method": "r²SCAN+U", "program": "dft", "energy_above_hull_meV_per_atom": 0, "magnetic_order": "antiferromagnetic", "kind_of_order_is_decided_in_this_method": false}, "notes_on_the_results": {"notes": ["Of the 7.03 that the ions add to the mean permittivity, 0.84 comes from the vibration at 276 cm⁻¹ (kinetic energy 46% O, 26% Fe and 24% Y), 0.77 from that at 196 cm⁻¹ (51% Fe, 27% O and 15% Y) and 0.67 from that at 199 cm⁻¹ (51% Y, 27% Fe and 17% O). The lowest vibration that adds 0.1 or more is at 100 cm⁻¹ (72% Y and 17% O), and adds 0.12. The polar vibrations' mean frequency, weighted by what each adds and taken over inverse squares, is 245 cm⁻¹.", "The lowest optical vibration's kinetic energy is 72% Y and 17% O, and the highest one's 62% O and 37% Si.", "The structure's symmetry forbids piezoelectricity.", "For comparison, the crystal was relaxed again and calculated wholly in PBEsol, with a U of 3.5 eV on Fe. Its volume there is 0.9% smaller. Its gap on the k-mesh is then 3.41 eV. That gives a mean electronic permittivity of 3.68 and a static one of 11.1, with the lowest vibration at 99 cm⁻¹. That relaxation, and any run in PBEsol with phonons or Berry phases, count in this record's times, but not in its values.", "The remaining notes are on the crystal's structure and ground state.", "The magnetic order is undecided, since the lowest states are too close to rank with confidence.", "The gap depends on the order: in r²SCAN+U and on the same k-points, another state, with a net moment of 4.0 μB per formula unit, has a gap that is 0.09 eV narrower."]}, "run_times": {"this_property": ["r²SCAN+U finite-difference Γ-point phonons with their ground state (34 atoms, 30 k-points, spin-polarised): 35 min on 16 vCPUs (AMD EPYC).", "r²SCAN+U single point with Berry-phase polarisation, 52 runs (34 atoms, 45 k-points, spin-polarised): 20 to 51 s each on 16 vCPUs, summing to 30 min.", "HSE06 single point (34 atoms, 12 k-points, spin-polarised): 5.4 min on 16 vCPUs (AMD EPYC).", "HSE06 DFPT permittivity and Born charges with their ground state (34 atoms, 12 k-points, further k-points of its own for the field's response, spin-polarised): 5.8 min on 32 vCPUs (AMD EPYC).", "PBEsol+U single point, 3 runs (34 atoms, spin-polarised): from 11 s (30 k-points) to 34 s (108 k-points) on 16 vCPUs (AMD EPYC), summing to 58 s.", "PBEsol+U search for the lowest filling of the orbitals (34 atoms, 12 k-points, spin-polarised, light settings): 54 s on 4 vCPUs (AMD EPYC).", "PBEsol+U relaxation (34 atoms, 30 k-points, spin-polarised, 6 steps): 26 s on 16 vCPUs (AMD EPYC).", "PBEsol+U single point with band energies, 2 runs (34 atoms, 108 k-points, spin-polarised): 28 s (bands at 14 k-points) and 48 s (bands at 104 k-points) on 16 vCPUs (AMD EPYC).", "PBEsol+U DFPT Γ-point phonons, permittivity and Born charges with their ground state (34 atoms, 30 k-points, further k-points of its own for the field's response, spin-polarised): 3.2 min on 16 vCPUs (AMD EPYC).", "Together these used 23 vCPU-hours."]}}